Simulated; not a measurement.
{"series": "Ions by the loss of L from BH3L (L neutral), in the gas", "what_changes": "the ligand L", "about": "These values are gathered from the members' own records, and the series may have further members that aren't given here. A pair of members is compared in the methods that have both. The methods disagree on it if two put it in opposite orders, each by more than any stated margin, and it's otherwise too close to tell if one is within that margin. Signs are counted likewise. A percentage is null where the mean size is within the margin. Agreement between methods doesn't show that they're right.", "quantities": [{"quantity": "the threshold at 0 K of dissociative ionisation, in eV", "methods_and_checks": ["A threshold is the least energy that an electron has to bring for the parts at rest, with no barrier or resonance calculated, and a negative one means that the step gives out energy. Single points in PySCF, in a triple-zeta basis with diffuse functions (quadruple zeta for CCSD(T)), on ωB97X-D3(BJ) structures, with a shared spin–orbit shift and, unless the value is vertical, zero-point energy. A member may never have been made. Each ion has the lowest form that any start reached. Other isomers weren't searched for, and may lie lower. The check that follows covers only the members that are marked as within it. On 16 measured thresholds of dissociative ionisation (of halomethanes, three hydrides and three carbonyls), ωB97M-V is off by a mean of 0.25 eV (2.1%), which passes the limit of 3% that was set beforehand, as do its trends."], "members": [{"member": "e⁻ + BH3(CO) → BH3⁺ + CO + 2 e⁻ (L = CO, carbonyl)", "ωB97M-V": 12.92, "PBE0-D3(BJ)": 13.17, "r²SCAN-D4": 13.19, "B2GP-PLYP-D3(BJ)": 12.87, "CCSD(T)": 12.93}, {"member": "e⁻ + BH3(PH3) → BH3⁺ + PH3 + 2 e⁻ (L = PH3, phosphine)", "ωB97M-V": 12.77, "PBE0-D3(BJ)": 12.9, "r²SCAN-D4": 12.83, "B2GP-PLYP-D3(BJ)": 12.76, "CCSD(T)": 12.88}, {"member": "e⁻ + BH3(PMe3) → BH3⁺ + PMe3 + 2 e⁻ (L = PMe3, trimethylphosphine)", "ωB97M-V": 13.5, "PBE0-D3(BJ)": 13.63, "r²SCAN-D4": 13.56, "B2GP-PLYP-D3(BJ)": 13.46, "CCSD(T)": 13.59}, {"member": "e⁻ + BH3(AsH3) → BH3⁺ + AsH3 + 2 e⁻ (L = AsH3, arsine)", "ωB97M-V": 12.48, "PBE0-D3(BJ)": 12.57, "r²SCAN-D4": 12.47, "B2GP-PLYP-D3(BJ)": 12.46, "CCSD(T)": 12.59}, {"member": "e⁻ + BH3(NH3) → BH3⁺ + NH3 + 2 e⁻ (L = NH3, ammine)", "ωB97M-V": 13.01, "PBE0-D3(BJ)": 13.03, "r²SCAN-D4": 12.94, "B2GP-PLYP-D3(BJ)": 12.94, "CCSD(T)": 13.11}, {"member": "e⁻ + BH3(NHMe2) → BH3⁺ + HNMe2 + 2 e⁻ (L = NHMe2, dimethylamine)", "ωB97M-V": 13.36, "PBE0-D3(BJ)": 13.35, "r²SCAN-D4": 13.28, "B2GP-PLYP-D3(BJ)": 13.3, "CCSD(T)": 13.51}, {"member": "e⁻ + BH3(NMe3) → BH3⁺ + NMe3 + 2 e⁻ (L = NMe3, trimethylamine)", "ωB97M-V": 13.39, "PBE0-D3(BJ)": 13.34, "r²SCAN-D4": 13.28, "B2GP-PLYP-D3(BJ)": 13.33, "CCSD(T)": 13.56}, {"member": "e⁻ + BH3(py) → BH3⁺ + pyridine + 2 e⁻ (L = py, pyridine)", "ωB97M-V": 13.21, "PBE0-D3(BJ)": 13.24, "r²SCAN-D4": 13.19, "B2GP-PLYP-D3(BJ)": 13.16, "CCSD(T)": 13.34}, {"member": "e⁻ + BH3(NCMe) → BH3⁺ + MeCN + 2 e⁻ (L = NCMe, acetonitrile)", "ωB97M-V": 12.7, "PBE0-D3(BJ)": 12.8, "r²SCAN-D4": 12.75, "B2GP-PLYP-D3(BJ)": 12.66, "CCSD(T)": 12.77}, {"member": "e⁻ + BH3(OH2) → BH3⁺ + H2O + 2 e⁻ (L = OH2, aqua)", "ωB97M-V": 12.35, "PBE0-D3(BJ)": 12.3, "r²SCAN-D4": 12.25, "B2GP-PLYP-D3(BJ)": 12.26, "CCSD(T)": 12.42}, {"member": "e⁻ + BH3(OMe2) → BH3⁺ + Me2O + 2 e⁻ (L = OMe2, dimethyl ether)", "ωB97M-V": 12.65, "PBE0-D3(BJ)": 12.56, "r²SCAN-D4": 12.53, "B2GP-PLYP-D3(BJ)": 12.58, "CCSD(T)": 12.78}, {"member": "e⁻ + BH3(thf) → BH3⁺ + THF + 2 e⁻ (L = thf, tetrahydrofuran)", "ωB97M-V": 12.73, "PBE0-D3(BJ)": 12.65, "r²SCAN-D4": 12.61, "B2GP-PLYP-D3(BJ)": 12.67, "CCSD(T)": 12.85}, {"member": "e⁻ + BH3(SMe2) → BH3⁺ + Me2S + 2 e⁻ (L = SMe2, dimethyl sulfide)", "ωB97M-V": 12.92, "PBE0-D3(BJ)": 12.99, "r²SCAN-D4": 12.93, "B2GP-PLYP-D3(BJ)": 12.85, "CCSD(T)": 13.02}], "agreement": {"margin": 0.05, "all methods": {"on_each_member's_sign": {"agree": 13, "disagree": 0}, "on_each_pair's_order": {"agree": 67, "disagree": 3, "too_close_to_tell": 8}}, "PBE0-D3(BJ) against ωB97M-V": {"on_each_member's_sign": {"agree": 13, "disagree": 0}, "on_each_pair's_order": {"agree": 70, "disagree": 1, "too_close_to_tell": 7}, "mean_difference": 0.0415, "mean_absolute_difference_as_percent_of_the_mean_size": 0.7, "mean_absolute_difference_in_changes_between_members_as_percent_of_their_mean_size": 27.3}, "r²SCAN-D4 against ωB97M-V": {"on_each_member's_sign": {"agree": 13, "disagree": 0}, "on_each_pair's_order": {"agree": 70, "disagree": 1, "too_close_to_tell": 7}, "mean_difference": -0.0138, "mean_absolute_difference_as_percent_of_the_mean_size": 0.6, "mean_absolute_difference_in_changes_between_members_as_percent_of_their_mean_size": 27.9}, "B2GP-PLYP-D3(BJ) against ωB97M-V": {"on_each_member's_sign": {"agree": 13, "disagree": 0}, "on_each_pair's_order": {"agree": 73, "disagree": 0, "too_close_to_tell": 5}, "mean_difference": -0.0531, "mean_absolute_difference_as_percent_of_the_mean_size": 0.4, "mean_absolute_difference_in_changes_between_members_as_percent_of_their_mean_size": 5.9}, "CCSD(T) against ωB97M-V": {"on_each_member's_sign": {"agree": 13, "disagree": 0}, "on_each_pair's_order": {"agree": 71, "disagree": 0, "too_close_to_tell": 7}, "mean_difference": 0.105, "mean_absolute_difference_as_percent_of_the_mean_size": 0.8, "mean_absolute_difference_in_changes_between_members_as_percent_of_their_mean_size": 10.7}}}]}